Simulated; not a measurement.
{"property": "migration barrier of a dopant or an impurity", "host": "CaF2", "host_structure": "fluorite-type", "guest": "Hf", "defect": "interstitial Hf", "charge": 2, "unpaired_electrons": 2, "choice_of_charge": "A rough first look in r²SCAN tried the charges +4, +3 and +2. This one was taken as the lowest of those over part of the gap. It needn't be the stable one at a given Fermi level.", "definition": "The highest point of the lowest path that was found on which the guest can travel without end in at least one direction, counted from the defect's lowest form (a form is a relaxed local minimum), at a fixed charge and spin. As for diffusion in equilibrium, the path needn't pass through that form, though a guest that starts there has to get out of it first. The guest may take a host atom's site while that atom stays beside it (within 3.3 Å for the lowest form, unless the path has a lower one, and about 4.7 Å on the way, or 0.3 Å more in the larger cell). It leaves out the energy to form the defect, and any trapping at others.", "method": "Plane-wave PAW DFT in our DFT code, on the host's r²SCAN lattice, with the supercell fixed and all atoms free. Forms were relaxed from many starts and joined by climbing-image elastic bands, in r²SCAN at 420 eV, in 81 sites with one mean-value k-point. The search then went on from its low forms and hops in 324 sites with the Γ point. In all it took 176 relaxations and 117 bands in r²SCAN. r²SCAN's barrier is from single points on the deciding structures, at 520 eV with one mean-value k-point. HSE06's adds to each of those the change from r²SCAN to HSE06 in the 81-site cell, where both relaxed the forms and the bands. HSE06 had no search of its own. The number of unpaired electrons was held, and a path on which it changes could be lower. A charged cell has a uniform background, and no correction, which would nearly cancel in a barrier. There is no zero-point, thermal, spin–orbit or added dispersion term.", "known_errors": "Against measured barriers of interstitials, r²SCAN missed 13 in covalent semiconductors, mostly silicon, by 0.11 eV on average (at worst 0.75 too low); 5 of H, Li and He in TiO₂, SnO₂ and In₂O₃ by 0.42 eV on average (at worst 1.15 too low); and 10 loosely measured ones, most in nitrides, by 0.43 eV on average (at worst 1.15 too low). HSE06 did about as well. None was of a halogen or in HfO₂, ZrO₂ or Al₂O₃, and a measured barrier can include trapping or be along a harder direction. The search can miss a lower form or path. A second one, with other random starts and twice the effort, moved 3 of 97 barriers by over 0.1 eV. VASP, on the same structures, came within 0.02 eV of 18 r²SCAN barriers of closed-shell defects in hosts with a gap, on average, and 0.11 at worst.", "migration_barrier_eV": {"r2SCAN": 2.79, "HSE06": 2.76}, "r2SCAN_barrier_is_for_travel": "in all three dimensions", "directions": {"about": "These are r²SCAN's as relaxed, and those by extent count from form A. Directions and planes are in the conventional cell, and stand for their equivalents, which together may span more dimensions than one path does. All but the lowest had a lighter search, and so are upper bounds.", "r2SCAN_barriers_by_extent_of_travel_eV": {"in all three dimensions": 2.79}}, "path": {"about": "Structures and energies here are r²SCAN's as relaxed, before the final single points, and energies count from form A. A letter stands for all of a form's copies by symmetry, and a hop may be taken either way. Up to five of the lowest forms are listed, with those on the path. Other atoms than those named may lie well off their sites.", "forms": {"A": {"r2SCAN_energy_eV": 0.0, "is": "Hf between the sites. Nearest to the guest are 8 F at 2.24 Å."}, "B": {"r2SCAN_energy_eV": 0.91, "is": "Hf on a site of Ca, with a displaced Ca atom 2.9 Å from it. Nearest to the guest are 8 F at 2.23 to 2.40 Å."}, "C": {"r2SCAN_energy_eV": 1.09, "is": "Hf 0.5 Å from a site of Ca, with a displaced Ca atom 3.1 Å from it. Nearest to the guest are 7 F at 2.06 to 2.51 Å."}, "D": {"r2SCAN_energy_eV": 1.09, "is": "Hf 0.3 Å from a site of Ca, with a displaced Ca atom 2.8 Å from it. Nearest to the guest are 7 F at 2.13 to 2.27 Å."}, "E": {"r2SCAN_energy_eV": 1.15, "is": "Hf 0.4 Å from a site of Ca, with a displaced Ca atom 2.8 Å from it. Nearest to the guest are 7 F at 2.13 to 2.25 Å."}, "F": {"r2SCAN_energy_eV": 2.6, "is": "Hf 1.0 Å from a site of Ca, with a displaced F atom 2.0 Å from it, and a host atom on another element's site. Nearest to the guest are 7 F at 2.05 to 2.29 Å."}}, "hops": [{"hop": 1, "between": ["B", "A"], "largest_moves": "Hf by 2.6 Å and Ca by 2.4 Å", "r2SCAN_energies_along_it_eV": [0.91, 1.06, 1.32, 1.44, 1.75, 2.19, 1.9, 0.54, 0.0]}, {"hop": 2, "between": ["B", "D"], "largest_moves": "F by 1.0 Å", "r2SCAN_energies_along_it_eV": [0.91, 1.05, 1.13, 1.11, 1.09]}, {"hop": 3, "between": ["D", "F"], "largest_moves": "Ca by 1.7 Å, F by 1.5 Å, F by 1.3 Å and Hf by 0.7 Å", "r2SCAN_energies_along_it_eV": [1.09, 1.21, 1.7, 1.91, 2.06, 2.5, 2.79, 2.68, 2.6], "is_the_highest": true, "its_moments_or_occupations_change_on_the_way": true}, {"hop": 4, "between": ["F", "D"], "largest_moves": "F by 2.1 Å, F by 1.7 Å, Ca by 1.6 Å, F by 1.0 Å and Hf by 0.8 Å", "r2SCAN_energies_along_it_eV": [2.6, 2.7, 2.77, 2.66, 2.35, 1.76, 1.35, 1.11, 1.13, 1.09]}], "a_sequence_of_hops_that_repeats": [1, 2, 3, 4, 2, 1], "at_the_highest_saddle": "Nearest to the guest are 7 F at 2.08 to 2.37 Å."}, "r2SCAN_as_relaxed_by_sites_in_the_supercell_eV": {"81": 3.07, "324": 2.79, "81, for the larger cell's form and saddle": 3.08}, "structures": {"about": "The cells are the host's r²SCAN ones. The atoms are those within 4.5 Å of the guest, in Å from it, as r²SCAN relaxed them. The saddle needn't lie beside the lowest form.", "space_group": "Fm-3m (225)", "conventional_cell_ang": [[5.439, 0.0, 0.0], [0.0, 5.439, 0.0], [0.0, 0.0, 5.439]], "supercell_ang": [[0.0, 0.0, 16.316], [16.316, 0.0, 0.0], [0.0, 16.316, 0.0]], "lowest_form": ["Hf 0.00 0.00 0.00", "F 1.30 1.29 -1.29", "F -1.29 1.30 1.29", "F 1.30 1.29 1.29", "F -1.29 -1.29 1.30", "F 1.29 -1.30 -1.29", "F 1.29 -1.29 1.30", "F -1.29 -1.29 -1.30", "F -1.29 1.30 -1.29", "Ca -2.99 0.00 0.00", "Ca 0.00 0.00 -2.99", "Ca 0.00 2.99 0.00", "Ca 0.00 0.00 2.99", "Ca 2.99 0.00 0.00", "Ca 0.00 -2.99 0.00"], "highest_saddle": ["Hf 0.00 0.00 0.00", "F 0.91 1.72 0.73", "F 1.91 -0.08 -0.82", "F 0.94 -1.65 0.86", "F -1.73 1.36 0.30", "F -1.73 -1.35 0.32", "F 0.14 1.31 -1.93", "F 0.08 -1.60 -1.75", "Ca -1.53 -0.20 -2.30", "Ca 2.28 0.04 2.13", "Ca -0.55 -2.78 2.11", "Ca -0.56 2.86 2.06", "Ca 2.25 -2.72 -0.70", "Ca 2.25 2.87 -0.70", "Ca -3.23 0.06 1.95", "F 0.84 1.44 3.41", "F 0.83 -1.35 3.46", "F -2.45 1.72 -2.50", "F 3.57 1.45 0.70", "F 3.60 -1.36 0.71", "Ca 2.22 0.06 -3.37", "F -1.95 -1.35 3.30", "F -1.94 1.44 3.27", "F 0.80 -4.12 0.63", "F -3.57 -1.09 -2.06", "F 3.45 1.52 -2.13", "F 0.79 4.23 0.63", "F 3.57 -1.40 -2.15", "Ca -3.32 -2.83 -0.61", "Ca -3.32 2.89 -0.75"]}, "warnings_in_any_run_including_those_set_aside": {"cutoff_below_recommended": "The cutoff of 420 eV is below the recommended 500 eV.", "changed_orbitals": "An atom's p, d or f electrons moved to other orbitals or atoms between two SCF runs.", "neb_electronic_states": "The barrier may be based on energies from two different electronic states.", "neb_end_point": "The last end point is at least 0.139 eV higher than another geometry on the same side of the energy maximum, so the barrier from this end point is underestimated.", "changed_spin": "The magnetic moment of an atom or the cell changed by 0.3 Bohr magnetons between two SCF runs."}, "run_times": ["a first look at one charge, with several r²SCAN relaxations side by side, in our DFT code (82 atoms): 327 s on 16 vCPUs (AMD EPYC).", "a stretch of the search, which is many r²SCAN relaxations and elastic bands, in our DFT code, 6 runs (82 atoms): 271 to 7,171 s each on 16 vCPUs (AMD EPYC).", "r²SCAN single point, in our DFT code, 4 runs (82 atoms): 12 to 30 s each on 16 vCPUs (AMD EPYC).", "a stretch of the search, which is many r²SCAN relaxations and elastic bands, in our DFT code, 4 runs (325 atoms): 1,252 to 6,379 s each on 32 vCPUs (AMD EPYC).", "r²SCAN single point, at the higher cutoff and on the finer mesh, in our DFT code, 5 runs (325 atoms): 300 to 367 s each on 16 vCPUs (AMD EPYC).", "relaxations in r²SCAN and then in HSE06, in our DFT code (82 atoms): 201 s on 16 vCPUs (AMD EPYC).", "elastic bands in r²SCAN and then in HSE06, with their ends' relaxations, in our DFT code, 4 runs (82 atoms): 1,318 to 1,627 s each on 16 vCPUs (AMD EPYC).", "HSE06 single point, in our DFT code (82 atoms): 107 s on 16 vCPUs (AMD EPYC)."]}